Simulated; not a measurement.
{"formula": "BaAg2O2", "space_group": "I4_1/amd", "property": "refractive index and optical absorption", "method": {"name": "r²SCAN by independent particles, moved to HSE06's gap, without excitons, local fields, phonons or spin–orbit coupling", "program": "dft", "known_error": "In our tests on 54 crystals with direct gaps over 1.2 eV, it missed the refractive index measured below the gap by 3% on average, while Abbe numbers were about a quarter too high, and absorption near the edge was often only half the measured."}, "notes": ["The onsets share the error of HSE06's gap. In our tests on 80 compounds of Cu or Ag, HSE06 missed the measured gap by 0.35 eV on average, and was usually too narrow.", "The remaining notes are on the crystal's structure and ground state.", "r²SCAN puts Cu's and Ag's filled d levels too high, so such a compound's gap is typically 0.8 to 1.5 eV too narrow, and can close."], "caution": "Some of these results are doubtful; see the notes after them.", "values": {"refractive_index_at_long_wavelengths": 2.25, "electronic_permittivity": 5.04, "refractive_index_at_589_nm": 2.36, "birefringence_at_long_wavelengths": 0.013, "birefringence_at_589_nm": 0.003, "abbe_number": 14, "onset_of_direct_absorption_at_1_per_μm_eV": 3.48, "onset_above_band_gap_eV": 0.42, "onset_of_direct_absorption_at_10_per_μm_eV": 3.61, "direct_absorption_at_589_nm_per_μm": 0, "efficiency_of_an_ideal_solar_cell_0.5_μm_thick_by_direct_absorption_percent": 1.5}, "structure": {"origin_choice": 2, "cell": {"a": 5.856, "c": 10.812}, "sites": [["Ag", "8c", 0, 0, 1], ["Ba", "4b", 0, 0.25, 0.375], ["O", "8e", 0, 0.25, 0.1363]], "relaxed_in": "r²SCAN", "starting_structure": "a calculated one from the Open Quantum Materials Database"}, "ground_state": {"method": "r²SCAN", "program": "dft", "energy_above_hull_meV_per_atom": 17, "magnetic_order": "none"}, "notes_on_the_results": {"notes": ["Every transition is moved up by 0.89 eV, which makes the least direct gap 3.06 eV, as in HSE06. That is also its band gap.", "The transition across r²SCAN's least direct gap, at Γ, is forbidden or nearly so: its Kane energy 2|p|²/m is under 0.01 eV. The first transition at that point whose mean Kane energy is 1 eV or more lies 0.43 eV higher.", "Direct absorption that is under 1 per μm, but can still matter in a thick piece, begins at the least direct gap of 3.06 eV.", "Some polarisation reaches 1 per μm at 3.47 eV, and at 3.59 eV all of them do, a spread of 0.12 eV. By axis, it is first reached at 3.47 eV across c and 3.59 eV along c.", "Up to 10 eV, the mean ε₂, smoothed by 0.1 eV, has peaks of 7.5 at 5.3 eV and 3.7 at 9.1 eV.", "Sunlight (AM1.5G) offers 1.5 mA/cm² above the band gap of 3.06 eV, of which a film 500 nm thick on a mirror, with no reflection at its front, absorbs 0.6. With only the radiative loss of a perfect absorber with that gap, a film's efficiency would be 1.5%.", "Spin–orbit coupling, which is left out, narrows the band gap by 0.08 eV, and may move the onsets by as much.", "The remaining notes are on the crystal's structure and ground state.", "The crystal's relaxation began in space group C2/c with 10 atoms in the primitive cell, and ended within 0.03 Å of the higher symmetry of space group I4_1/amd."]}, "run_times": {"this_property": ["HSE06 single point with band energies (10 atoms, 60 k-points, bands at 4 k-points): 15 s on 16 vCPUs (AMD EPYC).", "r²SCAN single point with independent-particle optics (10 atoms, 100 k-points, 107 bands, k·p interpolation between the k-points): 58 s on 4 vCPUs (AMD EPYC).", "r²SCAN single point with independent-particle optics (10 atoms, 100 k-points, 1 k-point for the optics, 27 empty bands): 17 s on 4 vCPUs (AMD EPYC).", "Together these used 9.0 vCPU-minutes."]}}